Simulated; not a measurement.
{"formula": "Sr2Zn3Ga4Ge", "space_group": "P-4m2", "property": "Bader charges", "method": {"name": "r²SCAN, with Bader's analysis of the density", "program": "our DFT code", "known_error": "In our tests on over 100 crystals, our DFT code's and VASP's mean charges of an element differed by 0.01 e in the median, and by about 0.3 e at most, in perchlorates, where our DFT code's match a calculation with all the electrons."}, "notes": ["Sites are numbered by element in the order of the structure's list, and are given only where an element's atoms differ by 0.05 e or more.", "A Bader charge is not an oxidation state: in a salt it's usually smaller, and in an alloy it also counts how the atoms share the space.", "Our own script averages the atoms' charges, and gives any maximum of the density on a bond between two like atoms of a non-metal or metalloid to those atoms.", "Electrons between the atoms, as in an electride, count as an atom's unless the density has a maximum there."], "values": {"mean_charges_e": {"Sr": 1.37, "Zn": -0.28, "Ga": -0.33, "Ge": -0.57}, "charges_of_unlike_sites_e": {"Zn1": -0.14, "Zn2": -0.35, "Ga1": -0.3, "Ga2": -0.3, "Ga3": -0.36}, "mean_basin_volumes_Å3": {"Sr": 19.1, "Zn": 19.1, "Ga": 21.3, "Ge": 23.4}}, "structure": {"cell": {"a": 4.331, "c": 10.878}, "sites": [["Sr", "2g", 0, 0.5, 0.2501], ["Zn", "1a", 0, 0, 0], ["Zn", "2g", 0, 0.5, 0.6323], ["Ga", "1c", 0.5, 0.5, 0.5], ["Ga", "1d", 0, 0, 0.5], ["Ga", "2g", 0, 0.5, 0.8638], ["Ge", "1b", 0.5, 0.5, 0]], "relaxed_in": "r²SCAN", "starting_structure": "a calculated one from the Alexandria database"}, "ground_state": {"method": "r²SCAN", "program": "our DFT code", "energy_above_hull_meV_per_atom": 54, "magnetic_order": "none"}, "run_times": {"this_property": ["Our DFT code, r²SCAN single point with Bader charges (10 atoms, 432 k-points): 37 s on 4 vCPUs (AMD EPYC)."]}}